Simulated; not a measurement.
{"material": "amorphous SiO₂/largely crystalline HfO₂ with an oxide layer of 50% Ho and 50% Tl", "family": "dipole layers between amorphous silica and largely crystalline hafnia", "design": {"dopant": "Ho", "codopant": "Tl", "share": 50}, "added_cations_1e14_per_cm2": {"Ho": 3.63, "Tl": 3.63}, "method": "Learned potentials made this structure. NEP89 quenched the two films, and PET-MAD relaxed them, and then, with every mass set to 25 u, melted the middle of the stack at 5000 K, held it at 3200 K for 4.5 ps, cooled it to 1400 K in 9 ps and then to 100 K, and relaxed it. r²SCAN in our DFT code at 500 eV (PAW, Γ point, dipole correction) then relaxed it for up to 12 steps, towards 0.12 eV/Å. Atoms tagged 0 stayed where the potentials put them, and those tagged 2 moved as one body. The undoped stacks' and crystalline oxides' values were calculated beforehand in our DFT code, with the same PAW files. A threshold shift is the vacuum step of a blank, which is the same stack with a layer of HfO₂, less this stack's. The learned potential is poor for open 4f shells, so it melted Y in place of Ho, and only the DFT relaxation tells the two apart. There Ho is trivalent, with its 4f electrons held in the core, so their levels are left out of the gap.", "check_against_measurements": "This method missed its check: for six elements, differences between mean shifts were 0.32 V off, where 0.25 was allowed and predicting no change gives 0.44. That supports a large change's direction, and not its size. The other quantities are unchecked. No measured shift was compared for Ho. No measured shift was compared for Tl.", "limits": "There is no silicon channel, gate metal or fixed charge, and the layer was put at the interface by hand. The potentials have no explicit long-range electrostatics. PET-MAD's energies favour large dipoles more than r²SCAN's do, so it probably exaggerates differences between layers. The slab's free faces can set its gap. The melt's height is fixed by an assumed volume for each oxide, which the added thickness mostly repeats.", "note": "This is one small glass. Its step scatters from glass to glass by 0.6 to 1.2 V, depending on the layer, so only the mean of many is a prediction. A state's shares are as our DFT code divides it among the atoms, and another division would give other shares.", "caution": "Some of these results are doubtful; see the notes after them.", "zero_of_the_shifts": "The blank only adds HfO₂ to HfO₂, which should shift nothing, yet its vacuum step lies 0.26 ± 0.05 V from that of the stack with no layer, for an unknown cause. So the zero of these shifts is unsure by about that much, and those from the blank were mostly more negative than the measured ones.", "threshold_shift_of_all_cells_V": {"mean": -0.807, "standard_error": 0.076, "cells": 126, "mean_from_the_stack_with_no_layer": -0.536}, "r2SCAN": {"vacuum_step_hafnia_less_silica_eV": -1.12, "slab_gap_eV": 3.566, "highest_filled_state_shares": {"O": 0.5, "Si": 0.03, "Hf": 0.0, "Tl": 0.47, "Ho": 0.0}, "lowest_empty_state_shares": {"O": 0.36, "Si": 0.02, "Hf": 0.1, "Tl": 0.52, "Ho": 0.01}, "threshold_shift_V": -0.52, "largest_force_left_eV_per_angstrom": 0.119, "dopants": {"Ho": {"effective_coordination_number": 4.96, "oxygen_bond_angstrom": 2.261, "share_of_its_oxygens_on_Si": 0.33, "share_of_its_oxygens_on_Hf": 0.61}, "Tl": {"effective_coordination_number": 4.14, "oxygen_bond_angstrom": 2.701, "share_of_its_oxygens_on_Si": 0.71, "share_of_its_oxygens_on_Hf": 0.35}}, "Si_O_Si_bridges": 43, "oxygens_on_one_Si": 10, "O_O_bonds": 0}, "HSE06_on_that_structure": {"vacuum_step_hafnia_less_silica_eV": -1.208, "slab_gap_eV": 4.127}, "structure_from_the_learned_potentials": {"cell_angstrom": [10.5, 10.5, 29.0], "elements": "O O Si O Si O Si O O O O Si O Si O O Si O O O O O O Si O O O O Si O O O Si Si Si O O Si O O Si O Si O O Si Si O O Si O Si Si O Si Si O O O O O O O O O O O Si O O Si Si O O Hf Hf O O O Hf Hf O O O O Hf Hf O Hf O Hf Hf O O O O O O O Hf Hf O O O O O O O O O Hf Hf O O O Hf Hf O O Hf O Hf O O O O Hf O Hf Hf O Hf Hf O O O O O Hf O Hf O O O Tl Tl O Tl O Ho O O O Ho Ho O Tl Ho O O", "tags": "0000110011101101010100000011000010000101101100111010111101000110010010101112212211121221222121112122111121111221121212222122211122211222121212211111111111111111", "positions_angstrom": [[2.664, 7.051, 7.552], [5.564, 3.476, 8.023], [6.219, 0.589, 7.053], [2.446, 10.055, 8.963], [4.264, 4.22, 11.881], [6.244, 8.713, 14.981], [6.163, 3.412, 6.523], [1.375, 8.033, 5.519], [8.488, 7.672, 14.106], [6.607, 6.839, 10.213], [10.392, 7.457, 12.314], [8.824, 4.387, 7.341], [4.794, 5.739, 11.746], [6.74, 10.334, 15.104], [7.292, 1.156, 8.165], [0.697, 5.456, 10.829], [5.41, 6.345, 6.029], [4.036, 7.26, 9.812], [6.736, 7.254, 5.72], [0.136, 10.111, 10.209], [0.376, 8.959, 7.77], [8.032, 5.595, 8.021], [9.531, 3.603, 8.581], [0.558, 3.048, 8.603], [3.46, 4.846, 8.602], [6.916, 9.828, 6.319], [4.977, 3.699, 13.203], [6.101, 1.246, 10.631], [0.179, 8.973, 6.172], [4.008, 6.889, 5.335], [3.392, 2.081, 8.623], [5.607, 4.732, 5.705], [1.146, 4.017, 11.381], [7.649, 8.38, 6.511], [3.836, 6.4, 8.479], [9.908, 4.815, 6.2], [5.872, 1.86, 6.056], [9.737, 8.513, 13.391], [5.21, 6.528, 7.628], [1.197, 7.836, 9.988], [9.208, 10.327, 10.917], [7.77, 8.082, 8.121], [5.146, 7.137, 11.004], [9.181, 6.903, 10.031], [9.162, 8.438, 5.873], [3.307, 0.58, 8.001], [7.841, 6.831, 9.114], [9.217, 9.774, 12.446], [8.754, 1.396, 10.601], [0.934, 4.253, 6.095], [2.62, 4.149, 12.12], [4.21, 3.451, 8.887], [7.367, 0.825, 9.787], [6.319, 6.112, 14.492], [1.056, 9.249, 9.2], [7.185, 7.344, 15.063], [0.987, 2.714, 5.473], [4.544, 3.462, 10.481], [1.383, 4.032, 7.624], [1.86, 5.415, 5.461], [4.829, 0.07, 7.749], [1.168, 3.026, 10.092], [7.9, 9.762, 10.098], [2.594, 0.757, 6.546], [7.766, 3.491, 6.541], [5.902, 0.343, 16.422], [0.278, 0.039, 5.666], [2.464, 6.873, 5.932], [4.967, 8.264, 12.125], [0.528, 1.597, 7.855], [0.113, 6.944, 10.794], [1.073, 1.298, 6.325], [8.112, 7.155, 19.34], [10.159, 1.73, 17.828], [9.221, 5.31, 19.494], [2.592, 8.608, 23.244], [1.121, 8.611, 21.851], [10.05, 3.326, 19.916], [9.092, 8.619, 21.643], [2.594, 1.606, 23.244], [9.659, 8.588, 19.292], [10.362, 10.369, 20.049], [10.49, 6.844, 20.034], [1.446, 10.359, 23.665], [2.628, 10.16, 19.384], [2.593, 5.104, 23.242], [0.009, 3.357, 22.128], [0.226, 1.944, 15.192], [7.846, 5.11, 23.228], [3.891, 6.857, 23.614], [5.256, 6.859, 22.138], [3.363, 1.477, 19.562], [3.889, 10.357, 23.619], [5.04, 5.302, 17.858], [0.072, 8.554, 17.552], [10.386, 5.003, 17.917], [9.092, 1.609, 21.646], [4.803, 1.554, 18.179], [1.124, 5.107, 21.845], [5.253, 10.358, 22.141], [3.58, 5.18, 19.374], [2.411, 1.827, 17.587], [5.115, 10.397, 20.057], [2.723, 7.042, 18.865], [3.838, 8.612, 21.658], [7.461, 4.782, 18.624], [0.81, 4.954, 15.309], [4.926, 3.514, 19.903], [5.452, 3.145, 16.291], [6.368, 8.61, 21.845], [5.257, 3.358, 22.138], [1.238, 3.355, 14.365], [7.304, 1.908, 18.777], [6.37, 1.607, 21.852], [3.093, 2.978, 15.03], [0.011, 6.859, 22.127], [3.806, 8.579, 19.548], [9.143, 6.862, 23.596], [6.7, 10.356, 23.663], [7.845, 8.61, 23.23], [9.096, 5.11, 21.643], [6.444, 6.769, 18.338], [1.446, 3.359, 23.665], [9.141, 10.361, 23.606], [3.842, 1.605, 21.658], [3.357, 10.323, 15.36], [3.914, 1.522, 16.194], [2.304, 3.284, 19.803], [7.847, 1.607, 23.234], [0.008, 10.361, 22.131], [3.89, 3.354, 23.614], [6.277, 0.015, 18.391], [9.142, 1.392, 19.478], [6.37, 5.11, 21.844], [6.701, 3.362, 23.659], [1.448, 6.856, 23.659], [5.051, 6.768, 20.025], [9.14, 3.36, 23.599], [1.062, 3.3, 18.224], [3.842, 5.104, 21.658], [6.016, 3.399, 18.206], [1.124, 1.61, 21.849], [6.702, 6.86, 23.658], [8.17, 10.011, 18.807], [7.823, 5.382, 12.508], [8.716, 3.21, 15.929], [3.321, 6.803, 15.384], [4.275, 0.335, 11.76], [6.048, 0.497, 13.829], [10.371, 10.412, 16.102], [0.254, 3.475, 12.584], [5.41, 8.606, 18.192], [8.3, 10.461, 15.463], [4.574, 4.821, 15.172], [1.474, 6.468, 16.801], [7.441, 7.101, 16.631], [7.195, 2.251, 12.803], [4.058, 8.554, 14.331], [2.488, 4.704, 17.684], [0.279, 8.996, 14.492]]}, "structure_after_r2SCAN": {"cell_angstrom": [10.5, 10.5, 29.0], "elements": "O O Si O Si O Si O O O O Si O Si O O Si O O O O O O Si O O O O Si O O O Si Si Si O O Si O O Si O Si O O Si Si O O Si O Si Si O Si Si O O O O O O O O O O O Si O O Si Si O O Hf Hf O O O Hf Hf O O O O Hf Hf O Hf O Hf Hf O O O O O O O Hf Hf O O O O O O O O O Hf Hf O O O Hf Hf O O Hf O Hf O O O O Hf O Hf Hf O Hf Hf O O O O O Hf O Hf O O O Tl Tl O Tl O Ho O O O Ho Ho O Tl Ho O O", "tags": "0000110011101101010100000011000010000101101100111010111101000110010010101112212211121221222121112122111121111221121212222122211122211222121212211111111111111111", "positions_angstrom": [[2.664, 7.051, 7.552], [5.564, 3.476, 8.023], [6.219, 0.589, 7.053], [2.446, 10.055, 8.963], [4.318, 4.192, 11.862], [6.533, 8.534, 14.775], [6.163, 3.412, 6.523], [1.375, 8.033, 5.519], [8.711, 7.441, 13.891], [6.656, 6.758, 10.204], [10.575, 7.33, 12.178], [8.824, 4.387, 7.341], [4.683, 5.754, 11.712], [7.08, 10.134, 14.85], [7.292, 1.156, 8.165], [0.852, 5.38, 10.663], [5.41, 6.345, 6.029], [4.085, 7.29, 9.782], [6.736, 7.254, 5.72], [0.148, 10.029, 10.19], [0.376, 8.959, 7.77], [8.032, 5.595, 8.021], [9.531, 3.603, 8.581], [0.558, 3.048, 8.603], [3.46, 4.846, 8.602], [6.916, 9.828, 6.319], [5.129, 3.685, 13.117], [6.167, 1.313, 10.636], [0.179, 8.973, 6.172], [4.008, 6.889, 5.335], [3.392, 2.081, 8.623], [5.607, 4.732, 5.705], [1.184, 3.96, 11.34], [7.649, 8.38, 6.511], [3.836, 6.4, 8.479], [9.908, 4.815, 6.2], [5.872, 1.86, 6.056], [9.919, 8.373, 13.247], [5.21, 6.528, 7.628], [1.298, 7.779, 9.879], [9.22, 10.247, 10.883], [7.77, 8.082, 8.121], [5.193, 7.1, 10.961], [9.267, 6.869, 9.953], [9.162, 8.438, 5.873], [3.307, 0.58, 8.001], [7.88, 6.824, 9.098], [9.281, 9.622, 12.373], [8.813, 1.333, 10.586], [0.934, 4.253, 6.095], [2.667, 3.978, 12.132], [4.21, 3.451, 8.887], [7.396, 0.822, 9.784], [6.458, 5.977, 14.347], [1.089, 9.218, 9.175], [7.432, 7.146, 14.864], [0.987, 2.714, 5.473], [4.582, 3.461, 10.457], [1.383, 4.032, 7.624], [1.86, 5.415, 5.461], [4.829, 0.07, 7.749], [1.185, 2.937, 10.08], [7.876, 9.742, 10.085], [2.594, 0.757, 6.546], [7.766, 3.491, 6.541], [6.278, 0.143, 16.177], [0.278, 0.039, 5.666], [2.464, 6.873, 5.932], [5.101, 8.248, 12.066], [0.528, 1.597, 7.855], [0.231, 6.858, 10.658], [1.073, 1.298, 6.325], [8.574, 6.901, 19.083], [10.604, 1.523, 17.546], [9.67, 5.062, 19.243], [3.093, 8.354, 22.958], [1.622, 8.357, 21.564], [10.539, 3.069, 19.647], [9.593, 8.365, 21.357], [3.094, 1.352, 22.957], [10.116, 8.339, 19.026], [10.832, 10.124, 19.758], [10.961, 6.592, 19.75], [1.947, 10.105, 23.378], [3.121, 9.902, 19.132], [3.094, 4.85, 22.955], [0.51, 3.103, 21.842], [0.616, 1.66, 14.899], [8.347, 4.856, 22.942], [4.392, 6.603, 23.328], [5.756, 6.604, 21.852], [3.824, 1.232, 19.306], [4.39, 10.103, 23.333], [5.497, 5.053, 17.562], [0.524, 8.274, 17.29], [10.842, 4.764, 17.688], [9.593, 1.354, 21.36], [5.258, 1.315, 17.942], [1.625, 4.853, 21.559], [5.754, 10.104, 21.855], [4.048, 4.919, 19.107], [2.851, 1.564, 17.384], [5.619, 10.131, 19.78], [3.178, 6.776, 18.634], [4.339, 8.358, 21.372], [7.92, 4.536, 18.352], [1.163, 4.635, 15.204], [5.418, 3.277, 19.626], [5.846, 2.894, 16.035], [6.869, 8.355, 21.559], [5.758, 3.103, 21.852], [1.593, 3.132, 14.134], [7.772, 1.65, 18.481], [6.871, 1.352, 21.565], [3.425, 2.738, 14.874], [0.512, 6.604, 21.841], [4.284, 8.322, 19.268], [9.644, 6.608, 23.31], [7.201, 10.102, 23.377], [8.346, 8.356, 22.944], [9.597, 4.856, 21.357], [6.901, 6.504, 18.098], [1.946, 3.104, 23.379], [9.642, 10.107, 23.32], [4.343, 1.351, 21.371], [3.775, 10.09, 15.122], [4.322, 1.286, 15.966], [2.783, 3.072, 19.544], [8.348, 1.353, 22.948], [0.508, 10.107, 21.845], [4.391, 3.1, 23.328], [6.742, -0.235, 18.107], [9.607, 1.148, 19.192], [6.871, 4.856, 21.558], [7.202, 3.108, 23.373], [1.949, 6.602, 23.373], [5.529, 6.51, 19.748], [9.642, 3.106, 23.313], [1.534, 3.064, 17.967], [4.343, 4.85, 21.372], [6.485, 3.136, 17.922], [1.625, 1.355, 21.563], [7.203, 6.606, 23.372], [8.651, 9.767, 18.49], [8.008, 5.256, 12.284], [9.243, 3.234, 15.668], [3.571, 6.581, 15.273], [4.387, 0.374, 11.821], [6.409, 0.335, 13.591], [10.671, 10.222, 15.886], [0.263, 3.503, 12.549], [5.87, 8.35, 17.91], [8.633, 10.207, 15.227], [4.792, 4.628, 15.174], [1.838, 6.257, 16.661], [7.842, 6.88, 16.384], [7.377, 2.258, 12.794], [4.371, 8.264, 14.202], [2.973, 4.46, 17.396], [0.515, 8.835, 14.291]]}, "notes_on_the_results": {"known_limit": "Where our DFT code holds a lanthanide's 4f shell in the core, it uses pslibrary's PAW files with an added f projector. That projector was set by agreement with VASP, so a repeat in VASP isn't wholly independent. "}, "run_times": ["melt and quench of 2 cells with the learned potential PET-MAD, 64 runs (160 atoms): 2,707 to 10,926 s each on 4 vCPUs (AMD EPYC, Intel Xeon).", "r²SCAN relaxation in our DFT code, 126 runs (160 atoms): 123 to 1,698 s each on 16 vCPUs (AMD EPYC, Intel Xeon).", "HSE06 single point in our DFT code, 4 runs (160 atoms): 469 to 783 s each on 16 vCPUs (AMD EPYC, Intel Xeon)."]}